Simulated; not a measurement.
{"formula": "TaRh3", "space_group": "Pm-3m", "property": "relaxed structure and ground state", "method": {"name": "revPBE", "program": "dft", "in_general": "The crystal is relaxed with density functional theory in a plane-wave PAW code, using revPBE, a GGA functional, with spin. DFT starts from a learned potential's guess (PET-MAD or PET-OMat) where that lies near the starting structure, and from the starting structure too where the guess goes far. A few collinear magnetic orders are tried wherever a moment survives, and the relaxation keeps the starting symmetry unless such an order lowers it. All this is at 0 K, for perfectly ordered crystals, without zero-point energy, spin–orbit coupling, a Hubbard U or long-range dispersion forces."}, "structure": {"cell": {"a": 3.907}, "sites": [["Ta", "1a", 0, 0, 0], ["Rh", "3c", 0, 0.5, 0.5]], "relaxed_in": "revPBE", "starting_structure": "a measured one from the Crystallography Open Database", "before_relaxation": {"space_group": "Pm-3m", "cell": {"a": 3.86}, "sites": [["Ta", "1a", 0, 0, 0], ["Rh", "3c", 0, 0.5, 0.5]]}}, "values": {"volume_Å3_per_atom": 14.91, "density_g_per_cm3": 13.63, "formation_energy_eV_per_atom": -0.604, "band_gap_eV": 0.0, "magnetic_order": "none"}, "measured": ["Measured at an unlisted temperature: a = 3.860 Å (Transactions of the American Institute of Mining, Metallurgical and Petroleum Engineers 215, 976, 1959; COD 1537859). The relaxed volume is 3.7% larger."], "notes_on_the_results": {"notes": ["Relaxed TaRh₃: space group Pm-3m, 4 atoms in the primitive cell, 14.91 Å³ per atom, 13.63 g/cm³", "Neighbours: Ta has 12 Rh at 2.76 Å [cuboctahedron]. Rh has 4 Ta at 2.76 Å and 8 Rh at 2.76 Å [cuboctahedron]. The shortest Ta–Ta distance is 3.91 Å.", "Formation energy: −0.604 eV per atom, from bcc Ta (space group Im-3m) and fcc Rh (space group Fm-3m).", "Magnetism: no moments. No lower state came from starting with parallel spins.", "Band gap (revPBE): none, so it is a metal. The density of states at the Fermi level, averaged over about 0.1 eV, is 0.54 per eV per atom."]}, "run_times": {"this_calculation": ["revPBE single point, 4 runs (4 atoms): from 3 s (9×9×9 k-mesh, light settings) to 5 s (9×9×9 k-mesh, spin-polarised, light settings) on 4 vCPUs (AMD EPYC), summing to 16 s.", "revPBE relaxation, 2 runs (4 atoms): 5 s (686 k-points, 5 steps) and 10 s (3,456 k-points, 4 steps) on 4 vCPUs.", "revPBE single point with band energies (4 atoms, 686 k-points, bands at 140 k-points): 7 s on 4 vCPUs (Intel Xeon).", "Together these used 2.5 vCPU-minutes."]}}